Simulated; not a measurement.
{"formula": "NaBaPdF6", "space_group": "C2", "property": "band gap", "method": {"name": "HSE06, without phonons or spin–orbit coupling", "program": "dft", "known_error": "In our one test on a magnet of a 4d or 5d metal HSE06's gap was about 2 eV wider than the measured one, and in 44 magnetic insulators of 3d metals it missed by 0.7 eV on average."}, "notes": ["The least direct gap is taken within one spin.", "HSE06's band edges were sought on its k-mesh, at points where the ground state's bands lie at or near their edges, and where its own levels pointed to a narrower gap. So a place that symmetry doesn't fix is usually taken from those bands, and is only rough.", "Excitations within a partly filled d shell can absorb light far below this gap.", "Coordinates of k are in the reciprocal axes of the conventional cell.", "The remaining notes are on the crystal's structure and ground state.", "r²SCAN can choose the wrong magnetic order, or give one to a crystal that really has none."], "caution": "The crystal's structure or ground state is in some doubt; see the notes after the results.", "structure": {"cell": {"a": 5.781, "b": 9.477, "c": 5.571, "beta": 91.39}, "sites": [["Na", "2a", 0, 0, 0], ["Ba", "2b", 0, 0.3255, 0.5], ["Pd", "2a", 0, 0.6578, 0], ["F", "4c", 0.1453, 0.8067, 0.1966], ["F", "4c", 0.1595, 0.5135, 0.1958], ["F", "4c", 0.2049, 0.1458, 0.2369]], "relaxed_in": "r²SCAN", "starting_structure": "a calculated one from the Alexandria database"}, "values": {"band_gap_eV": 2.91, "gap_type": "indirect, but nearly direct", "valence_top_at": "near k = (0.25, 0, 0.12)", "conduction_bottom_at": "near k = (0, 0.56, 0.5)", "least_direct_gap_eV": 2.94, "least_direct_gap_at": "zone-boundary point k = (0, 1, 0.5)", "sizes_of_the_largest_moments_within_atomic_spheres_μB": {"Pd": 0.62, "F": 0.11}}, "ground_state": {"method": "r²SCAN", "program": "dft", "energy_above_hull_meV_per_atom": 44, "band_gap_eV": 1.15, "magnetic_order": "ferromagnetic", "kind_of_order_is_decided_in_this_method": false}, "notes_on_the_results": {"notes": ["Both edges belong to the majority spin.", "The remaining notes are on the crystal's structure and ground state.", "The magnetic order is undecided, since the lowest states are too close to rank with confidence.", "The gap depends on the order: in r²SCAN and on the same k-points, another state, with opposed spins and no net moment, has a gap that is 0.08 eV wider."]}, "run_times": {"this_property": ["HSE06 single point with band energies (9 atoms, 45 k-points, bands at 8 k-points, spin-polarised): 16 s on 16 vCPUs (AMD EPYC)."]}}